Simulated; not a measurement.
{"formula": "ErCoGa5", "space_group": "P4/mmm", "property": "plasma frequency and Fermi velocity", "method": {"name": "r²SCAN", "program": "Our DFT code and BoltzTraP2 26.3.1", "known_error": "In our tests on 28 metals, its plasma frequencies missed the measured ones by 13% in the median and were mostly too high, most of all in the magnets Fe and FeSn, at 1.7 and 2.6 times the measured."}, "notes": ["BoltzTraP2 interpolated the bands from 432 irreducible k-points. The sums over the Fermi surface are at 300 K, without spin–orbit coupling. The plasma frequency is Drude's, unscreened. All electrons are taken to have one mean free path λ, which isn't calculated. Correlations that make electrons heavier are left out.", "The remaining notes are on the crystal's structure and ground state.", "Er is calculated as trivalent, with its 4f electrons held in the core, so their moment and levels are left out. Its PAW file is pslibrary's, regenerated with an added f projector that was set by agreement with VASP."], "structure": {"cell": {"a": 4.164, "c": 6.718}, "sites": [["Er", "1a", 0, 0, 0], ["Co", "1b", 0, 0, 0.5], ["Ga", "1c", 0.5, 0.5, 0], ["Ga", "4i", 0, 0.5, 0.3104]], "relaxed_in": "r²SCAN", "starting_structure": "a calculated one from the Materials Project"}, "values": {"plasma_frequency_eV": 4.86, "rms_fermi_velocity_1e5_m_per_s": 7.68, "resistivity_times_mean_free_path_1e-16_ohm_m2": 16.4, "lowest_plasma_frequency_eV": 3.7, "highest_plasma_frequency_eV": 5.34, "resistivity_times_mean_free_path_along_best_axis_1e-16_ohm_m2": 13.7, "resistivity_times_mean_free_path_along_worst_axis_1e-16_ohm_m2": 27.2}, "ground_state": {"method": "r²SCAN", "program": "our DFT code", "energy_above_hull_meV_per_atom": 0, "magnetic_order_without_4f_moments": "none"}, "notes_on_the_results": {"notes": ["The plasma frequency is 5.34 eV in the ab plane and 3.70 along c, with a root mean square of 4.86. On their own k-mesh, these sums have 0.26 states per eV and atom at the Fermi level.", "The resistivity times λ is 13.7 × 10⁻¹⁶ Ω m² in the ab plane and 27.2 along c, with a harmonic mean of 16.4."]}, "run_times": {"this_property": ["Our DFT code, r²SCAN single point with band energies, 2 runs (7 atoms, 384 k-points): 14 s (bands at 75 k-points) and 16 s (bands at 168 k-points) on 4 vCPUs (AMD EPYC).", "Our DFT code, r²SCAN single point with band energies, 3 runs (7 atoms, 384 k-points): from 12 s to 12 s (both of those: bands at 320 k-points) on 16 vCPUs (AMD EPYC), summing to 36 s.", "BoltzTraP2, band interpolation and Boltzmann transport, 3 runs (7 atoms, 5 bands): from 7 s (75 irreducible k-points) to 8 s (432 irreducible k-points) on 4 vCPUs (AMD EPYC), summing to 22 s.", "Together these used 13 vCPU-minutes."]}}